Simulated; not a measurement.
{"formula": "MgHg(SeO4)2", "space_group": "C2/m", "property": "refractive index and optical absorption", "method": {"name": "r²SCAN by independent particles, moved to HSE06's gap, without excitons, local fields, phonons or spin–orbit coupling", "program": "dft", "known_error": "In our tests on 54 crystals with direct gaps over 1.2 eV, it missed the refractive index measured below the gap by 3% on average, while Abbe numbers were about a quarter too high, and absorption near the edge was often only half the measured."}, "notes": ["If p, d or f levels of Hg form a band edge, spin–orbit coupling mixes them, which can brighten a weak or forbidden transition, though not one that parity forbids, and can shrink the spread between polarisations.", "The onsets share the error of HSE06's gap. In our tests on 150 semiconductors to which it gave 1 to 4 eV, HSE06 missed the measured gap by 0.3 eV on average, and was up to about 1 eV too narrow in ionic ones.", "The remaining notes are on the crystal's structure and ground state.", "The gap in r²SCAN is typically 20 to 30% too narrow, by our tests."], "values": {"refractive_index_at_long_wavelengths": 1.78, "electronic_permittivity": 3.17, "refractive_index_at_589_nm": 1.81, "refractive_index_at_589_nm_by_polarisation": {"along b": 1.77, "at 7° from c": 1.82, "nearly perpendicular to the bc plane": 1.84}, "birefringence_at_long_wavelengths": 0.059, "birefringence_at_589_nm": 0.064, "abbe_number": 38, "onset_of_direct_absorption_at_1_per_μm_eV": 4.74, "onset_above_band_gap_eV": 0.98, "onset_of_direct_absorption_at_10_per_μm_eV": 5.41, "direct_absorption_at_589_nm_per_μm": 0, "efficiency_of_an_ideal_solar_cell_0.5_μm_thick_by_direct_absorption_percent": 0.0}, "structure": {"cell": {"a": 8.435, "b": 5.574, "c": 7.166, "beta": 94.19}, "sites": [["Mg", "2a", 0, 0, 0], ["Hg", "2c", 0, 0, 0.5], ["Se", "4i", 0.3462, 0, 0.7758], ["O", "4i", 0.2305, 0, 0.9459], ["O", "4i", 0.2533, 0, 0.5631], ["O", "8j", 0.0391, 0.2594, 0.2128]], "relaxed_in": "r²SCAN", "starting_structure": "a calculated one from the Alexandria database"}, "ground_state": {"method": "r²SCAN", "program": "dft", "energy_above_hull_meV_per_atom": 0, "magnetic_order": "none"}, "notes_on_the_results": {"notes": ["Every transition is moved up by 1.25 eV, which makes the least direct gap 4.09 eV, as in HSE06. The band gap in HSE06 is 3.76 eV, and without phonons nothing is absorbed between the two.", "The transition across r²SCAN's least direct gap, at Γ, is weak: its Kane energy 2|p|²/m is 0.13 eV, as a mean over polarisations. The first transition at that point whose mean Kane energy is 1 eV or more lies 0.95 eV higher.", "Direct absorption that is under 1 per μm, but can still matter in a thick piece, begins at the least direct gap of 4.09 eV.", "Some polarisation reaches 1 per μm at 4.42 eV, and at 4.93 eV all of them do, a spread of 0.50 eV. The first polarisation lies along b and the last at 12° from a, 90° apart.", "Up to 11 eV, the mean ε₂, smoothed by 0.1 eV, has peaks of 2.2 at 6.3 eV, 3.0 at 8.0 eV and 4.4 at 10.4 eV."]}, "run_times": {"this_property": ["HSE06 single point with band energies (12 atoms, 64 k-points, bands at 5 k-points): 14 s on 16 vCPUs (AMD EPYC).", "r²SCAN single point with independent-particle optics (12 atoms, 100 k-points, 50-point k-mesh for the optics, 92 bands, k·p interpolation between the k-points): 57 s on 4 vCPUs (AMD EPYC).", "r²SCAN single point with independent-particle optics (12 atoms, 100 k-points, 1 k-point for the optics, 20 empty bands): 15 s on 4 vCPUs (AMD EPYC).", "Together these used 8.5 vCPU-minutes."]}}